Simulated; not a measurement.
{"formula": "LiFeMoO4Cl", "space_group": "P2_1/m", "property": "band gap and magnetic moments under pressure", "method": {"name": "r²SCAN+U (U = 2.5 eV on Fe and 2.7 eV on Mo), from cells of slightly less and more volume with the shape and atoms relaxed, at 0 K", "program": "dft", "known_error": "In our tests of r²SCAN on nine mostly stiff crystals without moments, the gap's dE/d ln V was on average 1.0 eV from the measured one and its dE/dP 7 meV per GPa, though a soft crystal's error per GPa can be many times that, and those tests say nothing of a magnet's slopes."}, "notes": ["The remaining notes are on the crystal's structure and ground state.", "In our tests on oxides, the gap in r²SCAN with a U missed measured ones by 0.5 eV on average, and was about as often too wide as too narrow.", "r²SCAN+U can choose the wrong magnetic order, or give one to a crystal that really has none."], "structure": {"cell": {"a": 5.061, "b": 6.879, "c": 7.094, "beta": 91.85}, "sites": [["Li", "2a", 0, 0, 0], ["Fe", "2e", 0.3193, 0.25, 0.2505], ["Mo", "2e", 0.5002, 0.25, 0.7632], ["O", "2e", 0.2467, 0.25, 0.9316], ["O", "2e", 0.3526, 0.25, 0.5389], ["O", "4f", 0.2975, 0.5396, 0.2058], ["Cl", "2e", 0.8119, 0.25, 0.2261]], "relaxed_in": "r²SCAN+U (U = 2.5 eV on Fe and 2.7 eV on Mo)", "starting_structure": "a measured one from the Crystallography Open Database"}, "values": {"gap_slope_with_pressure_meV_per_GPa": -62.0, "gap_slope_with_log_volume_eV": 3.4, "least_direct_gap_slope_with_log_volume_eV": 3.37, "log_moment_slope_with_log_volume": 0.06, "hydrostatic_bulk_modulus_GPa": 54.8}, "ground_state": {"method": "r²SCAN+U", "program": "dft", "energy_above_hull_meV_per_atom": 0, "band_gap_eV": 2.36, "magnetic_order": "antiferromagnetic"}, "notes_on_the_results": {"notes": ["With 2% less and more volume (steps of 0.02 in ln V), and the shape and atoms relaxed, in the same magnetic order, the pressure changes by +1.15 and −1.04 GPa, which is a bulk modulus of 54.8 GPa. Each 1% of volume changes a by 0.52%, b by 0.20% and c by 0.28%, and the angles too.", "The r²SCAN+U gap changes by −69 meV when squeezed and by +67 meV when stretched, so dE/d ln V is 3.40 eV and dE/dP is −62.0 meV per GPa.", "The least direct gap changes by −67 meV when squeezed and by +67 meV when stretched, so its dE/d ln V is 3.37 eV and its dE/dP is −61.4 meV per GPa.", "The integral of the spin density's size, which is 0.49 μB per atom, changes by −0.12% when squeezed and by +0.11% when stretched, so d ln m/d ln V is 0.06."]}, "run_times": {"this_property": ["r²SCAN+U relaxation in a fixed cell, 9 runs (32 atoms, 90 k-points, spin-polarised): from 48 s (4 steps) to 94 s (6 steps) on 16 vCPUs (AMD EPYC), summing to 10 min.", "r²SCAN+U single point with band energies, 3 runs (32 atoms, 90 k-points, bands at 39 k-points, spin-polarised): 37 to 54 s each on 16 vCPUs (AMD EPYC), summing to 2.3 min.", "Together these used 3.4 vCPU-hours."]}}